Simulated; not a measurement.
{"formula": "LaRhC2", "space_group": "P4_1", "property": "electric field gradients and quadrupole couplings", "method": {"name": "r²SCAN", "program": "dft", "known_error": "In our tests on 74 crystals, 83 quadrupole couplings of various elements lay typically 10% from the measured ones, and within 25% four times in five, though small ones can be far off."}, "notes": ["The gradients are for atoms at rest. Vzz is the tensor's principal value of largest size. A coupling is the size of eQVzz/h, for the isotope's tabulated quadrupole moment Q (Stone, IAEA, INDC(NDS)-0833, 2021). A site's number counts its element's sites in the structure's order."], "caution": "Some of these results are doubtful; see the notes after them.", "values": {"sites": {"La": {"Vzz_1e21_V_per_m2": 4.98, "asymmetry": 0.54, "Vzz_axis": "along c", "isotope": "139La", "quadrupole_coupling_size_MHz": 24.8, "highest_NQR_line_MHz": 5.15}, "Rh": {"Vzz_1e21_V_per_m2": 19.8, "asymmetry": 0.15}, "C1": {"Vzz_1e21_V_per_m2": -3.35, "asymmetry": 0.5}, "C2": {"Vzz_1e21_V_per_m2": -3.64, "asymmetry": 0.71}}}, "structure": {"cell": {"a": 3.982, "c": 15.319}, "sites": [["La", "4a", 0.1509, 0.1501, 0], ["Rh", "4a", 0.3399, 0.3513, 0.5938], ["C", "4a", 0.1562, 0.6553, 0.1373], ["C", "4a", 0.3318, 0.3522, 0.4589]], "relaxed_in": "r²SCAN", "starting_structure": "a calculated one from the Materials Project"}, "ground_state": {"method": "r²SCAN", "program": "dft", "energy_above_hull_meV_per_atom": 0, "magnetic_order": "none"}, "notes_on_the_results": {"notes": ["At Rh, C1 and C2, a coarser mesh of k-points may change the gradient by up to a quarter, or by 0.04 × 10²¹ V/m² where it is small.", "The remaining notes are on the crystal's structure and ground state.", "The ground state's bands, in r²SCAN, touch or overlap only slightly, and that functional can close a real gap."]}, "run_times": {"this_property": ["r²SCAN single point with electric field gradients, 2 runs (16 atoms): 13 s (768 k-points) and 18 s (392 k-points) on 16 vCPUs."]}}